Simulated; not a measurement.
{"formula": "Y2IrZn", "space_group": "Fm-3m", "property": "relaxed structure and formation energy", "method": {"name": "r²SCAN", "program": "dft", "known_error": "On alloys and other crystals with few anions or none in our tests, it missed measured formation enthalpies by 0.05 eV per atom and volumes by 1.5% on average. Its competing phases and elements may have used any of our builds. Put on one zero, their energies agreed within 0.13 meV per atom in nine of ten, but about one magnetic run in fifty ended in another state."}, "notes": ["A learned potential took the relaxation's first steps, and DFT finished it. No distortion of lower symmetry was looked for, except any that an order of spins or orbitals brings, so the crystal may be unstable against one.", "The values with spin–orbit coupling rest on a further run, with no atom moved. All the others leave it out.", "The hull is built from a list of measured and predicted phases of these elements, in the same method. Most of those were relaxed by a learned potential and then loosely by DFT, which in a few left the potential's cell as it was.", "In our tests the cohesive energies of 22 transition metals missed by 0.4 eV per atom on average, and a compound carries its elements' errors in proportion.", "The states at the Fermi level are averaged over about 0.1 eV.", "The formation energy is relative to hcp Y (ferromagnetic in r²SCAN, unlike the real metal; the moments lower that metal by about 40 meV per Y atom), fcc Ir and hcp Zn.", "The relaxed crystal is itself among the listed phases, one from the Materials Project."], "caution": "Some of these results are doubtful; see the notes after them.", "structure": {"cell": {"a": 6.944}, "sites": [["Y", "8c", 0.25, 0.25, 0.25], ["Ir", "4a", 0, 0, 0], ["Zn", "4b", 0.5, 0.5, 0.5]], "relaxed_in": "r²SCAN", "before_relaxation": {"source": "a calculated one from the Materials Project", "space_group": "Fm-3m", "cell": {"a": 6.949}, "sites": [["Y", "8c", 0.25, 0.25, 0.25], ["Ir", "4a", 0, 0, 0], ["Zn", "4b", 0.5, 0.5, 0.5]]}}, "values": {"formation_energy_eV_per_atom": -0.664, "energy_above_hull_meV_per_atom": 40, "cohesive_energy_eV_per_atom": 4.87, "band_gap_eV": 0.0, "states_at_fermi_level_per_eV_per_atom": 0.5, "unenhanced_sommerfeld_coefficient_mJ_per_K2_per_mol_of_atoms": 1.19, "density_g_per_cm3": 8.64, "volume_Å3_per_atom": 20.93, "magnetic_order": "none", "formation_energy_with_spin_orbit_eV_per_atom": -0.657, "band_gap_with_spin_orbit_eV": 0.0, "states_at_fermi_level_with_spin_orbit_per_eV_per_atom": 0.52, "dimensions_of_bonding": 3, "is_polar": false, "nearest_neighbours_Å": {"Y–Ir": 3.01, "Y–Zn": 3.01}, "neighbours": {"Y": "4 Zn at 3.01 Å, 4 Ir at 3.01 Å and 6 Y at 3.47 Å", "Ir": "8 Y at 3.01 Å and 6 Zn at 3.47 Å", "Zn": "8 Y at 3.01 Å and 6 Ir at 3.47 Å"}, "lowest_mixture_of_other_formulas": [{"formula": "Y5Ir3", "space_group": "P4/ncc", "share_of_atoms": 0.545, "formation_energy_eV_per_atom": -0.832, "structure_is_from": "the Materials Project"}, {"formula": "YZn2", "space_group": "Imma", "share_of_atoms": 0.341, "formation_energy_eV_per_atom": -0.453, "structure_is_by_analogy": true}, {"formula": "Y2Ir2Zn", "space_group": "Immm", "share_of_atoms": 0.114, "formation_energy_eV_per_atom": -0.843, "structure_is_from": "OQMD"}], "energy_above_that_mixture_meV_per_atom": 40}, "notes_on_the_results": {"notes": ["Another structure of this formula, one from Alexandria in space group P2_1/m, lies 31 meV per atom below the crystal. That structure has a formation energy of −0.694 eV per atom and 22.2 Å³ per atom, and is listed with 8 atoms in its primitive cell. On its own mesh of k-points, that structure's gap is zero in r²SCAN.", "No lower state came from starting with parallel or opposed spins."]}, "run_times": {"relaxation_and_ground_state": ["The learned potential PET-MAD, first guess at the structure, which DFT may not use (4 atoms): 10 s on 4 vCPUs (Intel Xeon).", "r²SCAN single point, 9 runs: from 3 s (4 atoms, 7×7×7 k-mesh, light settings) to 9 s (8 atoms, 256 k-points, spin-polarised, light settings) on 4 vCPUs (AMD EPYC), summing to 43 s.", "r²SCAN relaxation, 2 runs (4 atoms, 4 steps): 8 s (432 k-points) and 11 s (14×14×14 k-mesh) on 4 vCPUs (AMD EPYC).", "r²SCAN single point with band energies (4 atoms, 8×8×8 k-mesh, bands at 108 k-points): 6 s on 4 vCPUs (AMD EPYC).", "r²SCAN single point with density of states (4 atoms, 12×12×12 k-mesh): 7 s on 4 vCPUs (AMD EPYC).", "r²SCAN+SOC single point with density of states (4 atoms, 12×12×12 k-mesh): 8 s on 16 vCPUs (Intel Xeon).", "Together these used 7.8 vCPU-minutes."]}}